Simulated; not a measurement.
{"material": "P6₃/mmc Nd(0001) on Pm-3m ScPd₃(111)", "family": "joints between two conductors", "design": {"substrate": "ScPd3", "film": "Nd", "fit": 1}, "method": "One abrupt interface between two stoichiometric slabs in vacuum, at 0 K, with the film strained to the substrate. Indices are on the axes of each space group's standard setting. Each crystal was relaxed beforehand in r²SCAN+rVV10 in VASP. The learned potential PET-MAD ranked its faces and endings, and with D3 chose the arrangement, and but for magnetic metals and some other magnets set the film's thinning and inner displacements and each slab's far face, which DFT holds as they are. r²SCAN+rVV10 in our DFT code (PAW, 480 eV, dipole correction) relaxed up to 6 Å on each side of the interface, and the same atoms of each slab alone, for up to three pairs of endings. The values are those of the pair with the highest work of separation less the cost of its two cuts, which is the potential's less what the bare slabs gain in DFT.", "check_against_measurements": {"summary": "The works were compared with published values for 30 pairs. The 6 pairs of solid elements, whose values rest on estimated surface energies, were 0.27 J/m² off (root mean square), but the 24 of a metal on a carbide, nitride or boride, mostly measured as liquid drops and then raised by 28% (the median by which the solid metals' calculated surface energies exceed their liquids' measured surface tensions), were 1.3 J/m² too high on average, and their differences hardly beat predicting none (1.15 against 1.26 J/m²). The work functions of 41 faces, nearly all of elements, were 0.31 eV off, and 0.11 eV too low on average. Works between other compounds, and the distance, are unchecked. About a fifth of the library was added after this comparison: most of its magnets, ordered alloys and semimetals, every crystal of over 24 atoms, and those with Pr, Nd or a noble gas.", "properties": {"work of separation": {"bar": "missed, with an error in a change of 1.18 J/m², against a bar of 0.45 and 1.44 for predicting no change", "least_change_taken_as_resolved": "1.45 J/m²"}, "contact potential": {"bar": "missed, with an error in a change of 0.41 eV, against a bar of 0.30 and 0.82 for predicting no change", "least_change_taken_as_resolved": "0.45 eV"}}}, "warnings": ["The 4f electrons of Nd are held in the core, as for a trivalent atom, by pslibrary's PAW files with an added f projector that was set by agreement with VASP.", "Nothing tests how far the two crystals would react in time, or whether this interface could be grown. Other faces, endings or oxygen contents can give very different values."], "caution": "Some of these results are doubtful; see the notes after them.", "substrate": {"formula": "ScPd3", "space_group": "Pm-3m", "lattice_lengths_A": [3.966, 3.966, 3.966], "face": "(111)", "cells_in_the_ending": 1, "outer_planes_before_relaxing": "ScPd₃, ScPd₃ at 2.3 Å", "on_the_relaxed_bare_face": "each element's outermost atom lies at a depth of 0.0 Å for Pd and 0.1 Å for Sc", "bare_work_function_eV": 4.52}, "film": {"formula": "Nd", "space_group": "P6_3/mmc", "lattice_lengths_A": [3.691, 3.691, 11.843], "face": "(0001)", "cells_in_the_ending": 1, "outer_planes_before_relaxing": "Nd, Nd at 3.0 Å", "note": "The lattice lengths are the unstrained crystal's, and the bare levels the strained film's.", "bare_work_function_eV": 3.38}, "fit": "7 cells of Nd(0001) on 3 of ScPd₃(111), with [1-540] along [1-21], in 81.7 Å² and 100 atoms; the film is strained by −0.5% and −0.5% in the plane and +0.4% along its normal", "values": {"work_of_separation_J_per_m2": 3.2, "shortest_distance_across_A": 2.7, "contact_potential_eV": -1.14}, "standard_errors": {}, "definitions": {"work_of_separation_J_per_m2": "The energy to part the interface into two relaxed slabs, with the film still strained.", "shortest_distance_across_A": "The shortest distance between an atom of the substrate and one of the film.", "contact_potential_eV": "The film's work function less the substrate's, on the bare faces that join."}, "search": ["the learned potential PET-MAD, with D3's dispersion, relaxed 32 placings, and has a work of separation of 2.86 J/m² for this one", "ScPd₃ ends, before relaxing and in one cell of its face, in ScPd₃, ScPd₃ at 2.3 Å", "Nd ends, before relaxing and in one cell of its face, in Nd, Nd at 3.0 Å", "the potential has no spin, and was given La in place of Nd"], "other_endings": [], "bonding": "shortest distance across 2.70 Å (Nd–Pd, the film's atom first); contacts within 1.17 times their covalent radii and 0.7 Å of both atoms' shortest: Nd–Pd 19.6 per nm² at 2.70–3.44 Å, Nd–Sc 3.7 per nm² at 3.22–3.32 Å", "structure": {"cell_A": [[0.0, 9.714, 0.0], [-8.413, -4.857, 0.0], [0.0, 0.0, 35.84]], "symbols": "Sc Pd Pd Pd Sc Pd Pd Pd Sc Pd Pd Pd Sc Pd Pd Pd Sc Pd Pd Pd Sc Pd Pd Pd Sc Pd Pd Pd Sc Pd Pd Pd Sc Pd Pd Pd Sc Pd Pd Pd Sc Pd Pd Pd Sc Pd Pd Pd Sc Pd Pd Pd Sc Pd Pd Pd Sc Pd Pd Pd Sc Pd Pd Pd Sc Pd Pd Pd Sc Pd Pd Pd Nd Nd Nd Nd Nd Nd Nd Nd Nd Nd Nd Nd Nd Nd Nd Nd Nd Nd Nd Nd Nd Nd Nd Nd Nd Nd Nd Nd", "substrate_atoms": 72, "positions_from_the_learned_potential_A": [[-2.81, 1.62, 6.66], [-7.0, 4.04, 6.58], [-5.61, 1.64, 6.58], [-4.23, 4.04, 6.58], [-5.61, 3.24, 8.81], [-1.4, 0.81, 8.84], [-2.81, 3.24, 8.84], [-4.21, 0.81, 8.84], [-0.0, 0.0, 11.12], [-4.21, 2.43, 11.12], [-2.8, -0.0, 11.12], [-7.01, 2.43, 11.12], [-2.8, 1.62, 13.41], [-7.01, 4.05, 13.41], [-5.61, 1.62, 13.41], [-4.21, 4.05, 13.41], [-5.6, 3.23, 15.72], [-1.42, 0.78, 15.68], [-2.82, 3.24, 15.69], [-4.18, 0.81, 15.72], [-5.59, 0.02, 17.78], [-4.11, 2.38, 18.11], [-5.61, 4.95, 18.06], [-1.36, 2.42, 17.93], [-5.61, -3.23, 6.66], [-1.39, 4.04, 6.58], [-0.0, 1.64, 6.58], [-7.03, -0.82, 6.58], [-0.01, 3.24, 8.81], [-4.21, 5.67, 8.84], [-5.61, -1.61, 8.84], [-7.01, -4.04, 8.84], [-2.8, 4.86, 11.12], [-7.01, -2.43, 11.12], [-5.61, 4.86, 11.12], [-1.4, 2.43, 11.12], [-5.61, -3.24, 13.41], [-1.4, 4.05, 13.41], [-0.0, 1.62, 13.41], [-7.01, -0.81, 13.41], [-0.01, 3.24, 15.59], [-4.21, 5.69, 15.71], [-5.58, -1.62, 15.68], [-7.0, 5.64, 15.67], [-8.41, 4.84, 17.77], [-7.04, -2.4, 17.87], [-0.01, 4.81, 17.91], [-4.25, -2.38, 18.18], [-0.0, 6.48, 6.66], [-4.19, -0.82, 6.58], [-2.81, 6.5, 6.58], [-1.43, -0.82, 6.58], [-2.81, -1.62, 8.81], [-7.01, 0.81, 8.84], [-0.0, 8.1, 8.84], [-1.41, 5.67, 8.84], [-5.61, 0.0, 11.12], [-1.4, 7.29, 11.12], [0.0, 4.86, 11.12], [-4.21, 7.29, 11.12], [0.0, 6.48, 13.41], [-4.21, -0.81, 13.41], [-2.8, 6.48, 13.41], [-1.4, 8.9, 13.41], [-2.8, 8.09, 15.77], [-7.0, 0.83, 15.69], [-0.01, 8.07, 15.71], [-1.41, 5.69, 15.69], [-2.83, 4.86, 17.8], [-1.41, 7.23, 18.18], [-2.72, -0.01, 18.24], [-7.06, 2.41, 18.1], [-7.44, 3.98, 29.26], [-0.62, 0.52, 26.41], [-2.31, -0.48, 23.68], [-1.88, 2.56, 20.56], [-1.43, 6.06, 29.26], [-3.02, 7.46, 26.41], [-4.83, 6.47, 23.52], [-4.25, -0.01, 20.83], [-6.24, 0.51, 29.26], [-7.83, 1.91, 26.41], [-1.21, 5.73, 23.36], [-0.72, 8.84, 20.86], [-3.84, 3.29, 29.26], [-5.42, 4.68, 26.41], [-7.19, 3.64, 23.28], [-6.62, -2.79, 20.46], [-0.23, 2.59, 29.26], [-1.82, 3.99, 26.41], [-3.51, 3.02, 23.35], [-3.12, 6.44, 20.84], [-5.04, 6.76, 29.26], [-6.63, -1.56, 26.41], [-8.33, -2.56, 23.19], [-8.09, 0.66, 20.46], [-2.63, -0.18, 29.26], [-4.22, 1.21, 26.41], [-5.97, 0.2, 23.46], [-5.48, 3.37, 20.39]], "relaxed_positions_A": [[-2.81, 1.62, 6.66], [-7.0, 4.04, 6.58], [-5.61, 1.64, 6.58], [-4.23, 4.04, 6.58], [-5.61, 3.24, 8.81], [-1.4, 0.81, 8.84], [-2.81, 3.24, 8.84], [-4.21, 0.81, 8.84], [0.0, 0.0, 11.12], [-4.21, 2.43, 11.12], [-2.8, 0.0, 11.12], [-7.01, 2.43, 11.12], [-2.8, 1.62, 13.41], [-7.01, 4.05, 13.41], [-5.61, 1.62, 13.41], [-4.21, 4.05, 13.41], [-5.6, 3.23, 15.72], [-1.42, 0.79, 15.67], [-2.82, 3.24, 15.68], [-4.18, 0.81, 15.72], [-5.61, 0.0, 17.77], [-4.11, 2.37, 18.09], [-5.6, 4.94, 18.08], [-1.36, 2.42, 17.89], [-5.61, -3.23, 6.66], [-1.39, 4.04, 6.58], [-0.0, 1.64, 6.58], [-7.03, -0.82, 6.58], [-0.01, 3.24, 8.81], [-4.21, 5.67, 8.84], [-5.61, -1.61, 8.84], [-7.01, -4.04, 8.84], [-2.8, 4.86, 11.12], [-7.01, -2.43, 11.12], [-5.61, 4.86, 11.12], [-1.4, 2.43, 11.12], [-5.61, -3.24, 13.41], [-1.4, 4.05, 13.41], [0.0, 1.62, 13.41], [-7.01, -0.81, 13.41], [0.01, 3.24, 15.59], [-4.21, 5.69, 15.73], [-5.57, -1.63, 15.69], [-6.99, 5.65, 15.68], [-8.39, 4.85, 17.74], [-7.04, -2.39, 17.89], [-0.02, 4.82, 17.94], [-4.23, -2.38, 18.21], [-0.0, 6.48, 6.66], [-4.19, -0.82, 6.58], [-2.81, 6.5, 6.58], [-1.43, -0.82, 6.58], [-2.81, -1.62, 8.81], [-7.01, 0.81, 8.84], [-0.0, 8.1, 8.84], [-1.41, 5.67, 8.84], [-5.61, 0.0, 11.12], [-1.4, 7.29, 11.12], [0.0, 4.86, 11.12], [-4.21, 7.29, 11.12], [0.0, 6.48, 13.41], [-4.21, -0.81, 13.41], [-2.8, 6.48, 13.41], [-1.4, 8.9, 13.41], [-2.79, 8.09, 15.76], [-7.0, 0.83, 15.7], [0.01, 8.06, 15.72], [-1.4, 5.7, 15.7], [-2.81, 4.84, 17.77], [-1.41, 7.24, 18.24], [-2.72, -0.01, 18.18], [-7.05, 2.41, 18.12], [-6.99, 4.63, 29.4], [-0.17, 1.16, 26.55], [-2.23, 0.5, 23.64], [-1.78, 2.55, 20.56], [-0.98, 6.71, 29.4], [-2.57, 8.1, 26.55], [-4.64, 7.43, 23.62], [-4.11, -0.13, 20.73], [-5.79, 1.16, 29.4], [-7.38, 2.55, 26.55], [-1.0, 6.72, 23.61], [-0.64, 8.85, 20.78], [-3.39, 3.93, 29.4], [-4.98, 5.33, 26.55], [-7.03, 4.66, 23.49], [-6.5, -2.84, 20.5], [0.22, 3.24, 29.4], [-1.37, 4.63, 26.55], [-3.41, 3.99, 23.46], [-3.01, 6.27, 20.73], [-4.59, 7.4, 29.4], [-6.18, -0.92, 26.55], [-8.22, -1.6, 23.5], [-7.95, 0.63, 20.53], [-2.19, 0.46, 29.4], [-3.77, 1.86, 26.55], [-5.83, 1.2, 23.51], [-5.43, 3.32, 20.39]], "largest_force_eV_per_A": 0.067}, "notes_on_the_results": {"warnings": ["The joined cell has rearranged, moving an atom of Nd in Nd by 2.3 Å, and another search could end elsewhere.", "Alone, the slab of Nd has rearranged, moving an atom of Nd by 2.1 Å, much as in the joined cell. Its bare levels are that slab's, and the work is measured against it."]}, "run_times": ["structure search with the learned potential PET-MAD and D3 (100 atoms): 151 s on 16 vCPUs (Intel Xeon).", "r²SCAN+rVV10 relaxation of a slab in our DFT code, 2 runs (72 to 100 atoms): 40 to 1,996 s each on 16 vCPUs (AMD EPYC, Intel Xeon).", "r²SCAN+rVV10 single point of a slab in our DFT code, 2 runs (72 to 100 atoms): 45 to 438 s each on 16 vCPUs (AMD EPYC, Intel Xeon).", "r²SCAN+rVV10 relaxation of a slab in our DFT code (28 atoms): 534 s on 16 vCPUs (Intel Xeon).", "r²SCAN+rVV10 single point of a slab in our DFT code (28 atoms): 165 s on 16 vCPUs (Intel Xeon)."]}